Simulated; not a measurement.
{"formula": "MgRuSi", "space_group": "Fmmm", "property": "Bader charges", "method": {"name": "r²SCAN, with Bader's analysis of the density", "program": "our DFT code", "known_error": "In our tests on over 100 crystals, our DFT code's and VASP's mean charges of an element differed by 0.01 e in the median, and by about 0.3 e at most, in perchlorates, where our DFT code's match a calculation with all the electrons."}, "notes": ["A Bader charge is not an oxidation state: in a salt it's usually smaller, and in an alloy it also counts how the atoms share the space.", "Our own script averages the atoms' charges, and gives any maximum of the density on a bond between two like atoms of a non-metal or metalloid to those atoms.", "Electrons between the atoms, as in an electride, count as an atom's unless the density has a maximum there."], "caution": "The crystal's structure or ground state is in some doubt; see the notes after the results.", "structure": {"cell": {"a": 5.926, "b": 7.312, "c": 9.264}, "sites": [["Mg", "8f", 0.25, 0.25, 0.25], ["Ru", "8h", 0, 0.2121, 0], ["Si", "8g", 0.3018, 0, 0]], "relaxed_in": "r²SCAN", "starting_structure": "a calculated one from the Alexandria database"}, "values": {"mean_charges_e": {"Mg": 1.54, "Ru": -1.62, "Si": 0.08}, "mean_basin_volumes_Å3": {"Mg": 6.9, "Ru": 25.9, "Si": 17.4}}, "ground_state": {"method": "r²SCAN", "program": "our DFT code", "energy_above_hull_meV_per_atom": 51, "magnetic_order": "none"}, "notes_on_the_results": {"notes": ["The remaining notes are on the crystal's structure and ground state.", "The crystal lies 51 meV per atom above another structure of this formula, one from OQMD in space group Pnma."]}, "run_times": {"this_property": ["Our DFT code, r²SCAN single point with Bader charges (6 atoms, 972 k-points): 38 s on 4 vCPUs (Intel Xeon)."]}}